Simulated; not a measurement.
{"formula": "Ca2Au4ZnGa3", "space_group": "P-4m2", "property": "optical response and colour of a metal", "method": {"name": "r²SCAN", "program": "dft", "known_error": "In our tests on 21 metals, its reflectance near 633 nm missed the measured one by 4 percentage points in the median, but by 19 to 28 in copper, TiN and AuAl₂, and in an earlier test by 38 in VN."}, "notes": ["The spectrum is that of independent particles, without local fields or spin–orbit coupling. The free electrons' damping isn't calculated, but taken as 0.1 eV. The transitions between bands are smeared by 0.1 eV, and their lifetimes, which would smooth peaks and dips, are left out.", "A reflectance is a flat surface's at normal incidence, and the colour is that of its mirror reflection in daylight. They and ε are means over polarisations. The film is free-standing and has that mean ε, and the sunlight is AM1.5G. The sphere is far smaller than the wavelength, and a value for a range is a mean over photon energy. The dip is the lowest clear local minimum from 390 to 750 nm, and its place is only rough.", "r²SCAN puts the filled d bands of Au too high, so any transitions from them begin too low, in a true metal by some tenths of an eV.", "The lowest plasmon is taken as the first energy at which ε₁ rises through zero with an ε₂ under 2, or under 5 if that zero is sharp. The strongest peak of energy loss can lie far higher. Over 8 eV ε₁ often grazes zero, so the plasmon can be many eV wide, and another zero could have counted. Its energy hasn't been tested against measurement."], "structure": {"cell": {"a": 4.333, "c": 10.761}, "sites": [["Ca", "2g", 0, 0.5, 0.2494], ["Au", "1a", 0, 0, 0], ["Au", "1b", 0.5, 0.5, 0], ["Au", "2g", 0, 0.5, 0.6354], ["Zn", "1c", 0.5, 0.5, 0.5], ["Ga", "1d", 0, 0, 0.5], ["Ga", "2g", 0, 0.5, 0.868]], "relaxed_in": "r²SCAN", "starting_structure": "a calculated one from the Alexandria database"}, "values": {"unscreened_plasma_energy_of_free_electrons_eV": 5.51, "least_unscreened_plasma_energy_over_polarisations_eV": 4.1, "polarisation_of_plasmon_and_onset": "across c", "lowest_plasmon_eV": 11.11, "interband_onset_eV": null, "reflectance_percent": {"450 nm": 67, "550 nm": 71, "633 nm": 70, "650 nm": 68}, "permittivity_at_633_nm": {"ε1": -15, "ε2": 19}, "dip_in_reflectance": {"wavelength_nm": 700, "reflectance_percent": 63}, "interband_ε2": {"0.5 eV": 108, "0.75 eV": 52, "1 eV": 31, "1.25 eV": 20, "1.5 eV": 16, "2 eV": 16, "3 eV": 4.9, "5 eV": 6.0}, "plasmonic_quality_−ε1/ε2_at_633_nm": 0.79, "colour_CIELAB": {"L*": 87, "a*": -1, "b*": 4, "C*": 4}, "sunlight_absorbed_by_an_opaque_piece_percent": 27, "daylight_through_a_10_nm_film_percent": 30, "width_of_hyperbolic_range_eV": 0.0, "absorption_of_a_small_sphere_in_water_um2_per_um3": {"400 to 700 nm": 25, "700 to 1350 nm": 4.6}, "mean_interband_ε2_from_800_to_2500_nm": 39}, "ground_state": {"method": "r²SCAN", "program": "dft", "energy_above_hull_meV_per_atom": 2, "magnetic_order": "none"}, "notes_on_the_results": {"notes": ["The free electrons' plasma energy is 5.51 eV (6.1 across c and 4.1 along c). The plasmon is given for light polarised across c, where the crystal conducts best. That polarisation's ε₁ first rises through zero at 8.52 eV, but with an ε₂ of 2.2 that is too damped to count as a plasmon. With such a loss a zero counts only if its width is under a fifth of its energy, and this one's width is 5.92 eV. The lowest zero that is sharp, or has little loss, is the plasmon at 11.11 eV.", "Up to 8 eV, the mean ε₂ of the transitions between bands has a local peak of 6.3 at 5.2 eV. For light polarised across c, the ε₂ of the transitions between bands is already over 1 at 0.3 eV, the lowest energy that is looked at, so no onset is given. A clear window, in which it stays under 1 just above the plasmon, is looked for only where the plasmon lies under 5 eV.", "At 633 nm, depending on the polarisation, it reflects 67% across c and 76% along c, a contrast of 9 points.", "Between 0.5 and 5 eV, a small sphere of it in water absorbs with its most prominent peak at 3.12 eV, where its cross-section for each volume is 72 μm² per μm³ and ε is −3.1 + 3.2i for the polarisation that absorbs most. The sphere's plasmon needs ε₁ near −3.5 and a small ε₂.", "From 3.60 eV to 4.02 eV, ε₁ is negative for one polarisation and positive for another, and that is the widest of several such stretches. But to count as hyperbolic it has to be larger in size than ε₂ in both, and no such range is 0.05 eV wide. Within that stretch it comes nearest at 3.76 eV, where ε is −1.9 + 4.8i across c and 0.59 + 5.4i along c."]}, "run_times": {"this_property": ["r²SCAN single point with independent-particle optics (10 atoms, 294 k-points, 147-point k-mesh for the optics, 147 bands, k·p interpolation between the k-points): 93 s on 4 vCPUs (AMD EPYC)."]}}